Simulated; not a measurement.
{"formula": "La2Rh5Cu2In", "space_group": "P4/mbm", "property": "orbital make-up of the electronic states", "method": {"name": "r²SCAN, with Löwdin's projections of the states", "program": "our DFT code", "known_error": "In our tests on 61 crystals, our DFT code and VASP agreed within 0.05 eV on a centre and 1 point on a share nine times in ten, but another choice of orbitals often changes a share by 10 to 60% of itself, and typically moves a centre by 0.1 eV, or by 0.3 for an early metal's d and 0.7 for a metal's p."}, "notes": ["Our DFT code projects the states on free atoms' orbitals, made orthogonal by Löwdin's method, and our own script averages over energy, so counts and shares are approximate.", "A shell's centre is the mean energy of the middle 80% of its filled states, over all its element's atoms, and its marks are the means around their 10% and 90% points. Its count includes its share of the bonds, so a formally empty shell has one too.", "Energies are from the Fermi level, and states are counted down to −12 eV, or −17 for La 5d, In 5s and In 5p. A shell may have gaps between its marks, so its centre is a mean and needn't be a level. Weight in a distant band can pull a mark far out, and the centre too.", "Densities of states are of both spins, and are converged to about 5%, except beside narrow peaks and in dips. Those at the Fermi level are averaged over about 0.1 eV, so beside a steep edge they take in its tail.", "The rest of the states lies in shells that aren't named, such as most elements' outer s, or in no orbital, as between the atoms. Most metals' empty p shells aren't projected on, so their neighbours' counts and shares take in part of that weight.", "The d shell of La is wide enough to take in part of the neighbours' states, so its weight in the filled states and at the Fermi level can be too high.", "The f shell of La is empty in the free atom, so its count is mixed in from other states, and its weight in the filled states and at the Fermi level depends much on the projection.", "These states are calculated without spin–orbit coupling, which would split In 5p."], "structure": {"cell": {"a": 9.485, "c": 3.864}, "sites": [["La", "4g", 0.1777, 0.6777, 0], ["Rh", "2c", 0, 0.5, 0.5], ["Rh", "8j", 0.0685, 0.2105, 0.5], ["Cu", "4g", 0.3811, 0.8811, 0], ["In", "2a", 0, 0, 0]], "relaxed_in": "r²SCAN", "starting_structure": "a calculated one from the Alexandria database"}, "values": {"filled_shells": {"La 5d": {"electrons_per_atom": 2.2, "centre_eV": -2.75, "lower_mark_eV": -4.8, "upper_mark_eV": -0.9}, "La 4f": {"electrons_per_atom": 0.3, "centre_eV": -1.75, "lower_mark_eV": -3.7, "upper_mark_eV": -0.5}, "Rh 4d": {"electrons_per_atom": 8.4, "centre_eV": -1.93, "lower_mark_eV": -3.9, "upper_mark_eV": -0.5}, "Cu 3d": {"electrons_per_atom": 9.6, "centre_eV": -3.07, "lower_mark_eV": -4.1, "upper_mark_eV": -1.4}, "In 5s": {"electrons_per_atom": 1.1, "centre_eV": -5.92, "lower_mark_eV": -7.1, "upper_mark_eV": -2.7}, "In 5p": {"electrons_per_atom": 2.0, "centre_eV": -2.67, "lower_mark_eV": -5.7, "upper_mark_eV": -0.8}}, "states_at_the_fermi_level_per_eV_per_atom": 0.77, "mean_states_per_eV_per_atom_in_ranges_from_the_fermi_level": {"−1.5 to 0 eV": 1.43, "−0.3 to 0 eV": 0.88, "0 to 0.3 eV": 0.54, "0 to 1.5 eV": 0.39}, "shares_at_the_fermi_level_percent": {"Rh 4d": 69, "Cu 3d": 11, "La 5d": 5, "In 5p": 4, "La 4f": 1, "In 5s": 1, "the rest": 9}, "states_at_the_fermi_level_per_eV_per_atom_of_its_element": {"La 5d": 0.21, "La 4f": 0.045, "Rh 4d": 1.05, "Cu 3d": 0.41, "In 5s": 0.062, "In 5p": 0.32}}, "ground_state": {"method": "r²SCAN", "program": "our DFT code", "energy_above_hull_meV_per_atom": 66, "magnetic_order": "none"}, "notes_on_the_results": {"notes": ["Within 1.5 eV of the Fermi level the density of states, per eV and atom and averaged over about 0.1 eV, is highest (1.88) at the lower end of that range. Within 1.5 eV of the Fermi level it is lowest (0.25) at +1.10 eV."]}, "run_times": {"this_property": ["Our DFT code, r²SCAN single point with density of states (20 atoms, 144 k-points, 833-point k-mesh for the density of states): 59 s on 16 vCPUs (Intel Xeon)."]}}